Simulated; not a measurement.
{"formula": "YRh2Cu3", "space_group": "P6/mmm", "property": "orbital make-up of the electronic states", "method": {"name": "r²SCAN, with Löwdin's projections of the states", "program": "our DFT code", "known_error": "In our tests on 61 crystals, our DFT code and VASP agreed within 0.05 eV on a centre and 1 point on a share nine times in ten, but another choice of orbitals often changes a share by 10 to 60% of itself, and typically moves a centre by 0.1 eV, or by 0.3 for an early metal's d and 0.7 for a metal's p."}, "notes": ["Our DFT code projects the states on free atoms' orbitals, made orthogonal by Löwdin's method, and our own script averages over energy, so counts and shares are approximate.", "A shell's centre is the mean energy of the middle 80% of its filled states, over all its element's atoms, and its marks are the means around their 10% and 90% points. Its count includes its share of the bonds, so a formally empty shell has one too.", "Energies are from the Fermi level, and states are counted down to −12 eV, or −17 for Y 4d. A shell may have gaps between its marks, so its centre is a mean and needn't be a level. Weight in a distant band can pull a mark far out, and the centre too.", "Densities of states are of both spins, and are converged to about 5%, except beside narrow peaks and in dips. Those at the Fermi level are averaged over about 0.1 eV, so beside a steep edge they take in its tail.", "The rest of the states lies in shells that aren't named, such as most elements' outer s, or in no orbital, as between the atoms. Most metals' empty p shells aren't projected on, so their neighbours' counts and shares take in part of that weight.", "The d shell of Y is wide enough to take in part of the neighbours' states, so its weight in the filled states and at the Fermi level can be too high."], "caution": "The crystal's structure or ground state is in some doubt; see the notes after the results.", "structure": {"cell": {"a": 4.988, "c": 4.274}, "sites": [["Y", "1a", 0, 0, 0], ["Rh", "2c", "1/3", "2/3", 0], ["Cu", "3g", 0.5, 0, 0.5]], "relaxed_in": "r²SCAN", "starting_structure": "a calculated one from the Alexandria database"}, "values": {"filled_shells": {"Y 4d": {"electrons_per_atom": 1.9, "centre_eV": -2.9, "lower_mark_eV": -5.0, "upper_mark_eV": -0.6}, "Rh 4d": {"electrons_per_atom": 8.5, "centre_eV": -2.3, "lower_mark_eV": -4.4, "upper_mark_eV": -0.5}, "Cu 3d": {"electrons_per_atom": 9.7, "centre_eV": -2.87, "lower_mark_eV": -4.1, "upper_mark_eV": -1.4}}, "states_at_the_fermi_level_per_eV_per_atom": 0.86, "mean_states_per_eV_per_atom_in_ranges_from_the_fermi_level": {"−1.5 to 0 eV": 1.26, "−0.3 to 0 eV": 0.88, "0 to 0.3 eV": 0.72, "0 to 1.5 eV": 0.48}, "shares_at_the_fermi_level_percent": {"Rh 4d": 57, "Cu 3d": 13, "Y 4d": 11, "the rest": 19}, "states_at_the_fermi_level_per_eV_per_atom_of_its_element": {"Y 4d": 0.57, "Rh 4d": 1.48, "Cu 3d": 0.23}}, "ground_state": {"method": "r²SCAN", "program": "our DFT code", "energy_above_hull_meV_per_atom": 95, "magnetic_order": "ferromagnetic", "kind_of_order_is_decided_in_this_method": false}, "notes_on_the_results": {"notes": ["Within 1.5 eV of the Fermi level the density of states, per eV and atom and averaged over about 0.1 eV, is highest (1.94) at −1.30 eV. Within 1.5 eV of the Fermi level it is lowest (0.26) at +0.60 eV.", "The remaining notes are on the crystal's structure and ground state.", "The magnetic order is undecided, since the lowest states are too close to rank with confidence. DFT often gives a metal weak moments that the real one lacks, so this one's may not be real.", "The ground state leaves out spin–orbit coupling, which is strong on Rh, and can change or remove the moments, and with them the order and any gap."]}, "run_times": {"this_property": ["Our DFT code, r²SCAN single point with density of states (6 atoms, 8×8×8 k-mesh, 15×15×15 k-mesh for the density of states, spin-polarised): 28 s on 16 vCPUs (Intel Xeon)."]}}